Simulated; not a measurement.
{"formula": "CaPdGa2Al4", "space_group": "P4/mmm", "property": "relaxed structure and formation energy", "method": {"name": "r²SCAN", "program": "dft", "known_error": "On alloys and other crystals with few anions or none in our tests, it missed measured formation enthalpies by 0.05 eV per atom and volumes by 1.5% on average. Its competing phases and elements may have used one too. Put on one zero, their energies agreed within 0.13 meV per atom in nine of ten, but about one magnetic run in fifty ended in another state."}, "notes": ["A learned potential took the relaxation's first steps, and DFT finished it. No distortion of lower symmetry was looked for, except any that an order of spins or orbitals brings, so the crystal may be unstable against one.", "The hull is built from a list of measured and predicted phases of these elements, in the same method. Most of those were relaxed by a learned potential and then loosely by DFT, which in a few left the potential's cell as it was.", "In our tests the cohesive energies of 22 transition metals missed by 0.4 eV per atom on average, and a compound carries its elements' errors in proportion.", "The states at the Fermi level are averaged over about 0.1 eV.", "Our list of phases has no other structure of this formula, so none was compared."], "values": {"formation_energy_eV_per_atom": -0.548, "energy_above_hull_meV_per_atom": 0, "cohesive_energy_eV_per_atom": 3.83, "band_gap_eV": 0.0, "states_at_fermi_level_per_eV_per_atom": 0.28, "unenhanced_sommerfeld_coefficient_mJ_per_K2_per_mol_of_atoms": 0.65, "density_g_per_cm3": 4.41, "volume_Å3_per_atom": 18.55, "magnetic_order": "none", "dimensions_of_bonding": 3, "is_polar": false, "nearest_neighbours_Å": {"Ga–Ga": 2.45, "Pd–Al": 2.55, "Ca–Ga": 3.21}, "neighbours": {"Ca": "8 Ga at 3.21 Å and 8 Al at 3.47 Å", "Pd": "8 Al at 2.55 Å [cube]", "Ga": "1 Ga at 2.45 Å, 4 Al at 2.60 Å and 4 Ca at 3.21 Å", "Al": "2 Pd at 2.55 Å, 2 Ga at 2.60 Å, 5 Al (1 at 2.88 and 4 at 2.97 Å) and 2 Ca at 3.47 Å"}, "lowest_mixture_of_other_formulas": [{"formula": "CaGa2Al2", "space_group": "I4/mmm", "share_of_atoms": 0.625, "formation_energy_eV_per_atom": -0.405, "structure_is_from": "the Materials Project"}, {"formula": "Pd8Al21", "space_group": "I4_1/a", "share_of_atoms": 0.201, "formation_energy_eV_per_atom": -0.556, "structure_is_from": "the Materials Project"}, {"formula": "Pd2Al3", "space_group": "P-3m1", "share_of_atoms": 0.174, "formation_energy_eV_per_atom": -0.804, "structure_is_from": "the Materials Project"}], "energy_above_that_mixture_meV_per_atom": -43}, "structure": {"cell": {"a": 4.201, "c": 8.409}, "sites": [["Ca", "1a", 0, 0, 0], ["Pd", "1b", 0, 0, 0.5], ["Ga", "2h", 0.5, 0.5, 0.1456], ["Al", "4i", 0, 0.5, 0.3288]], "relaxed_in": "r²SCAN", "before_relaxation": {"source": "a guess, made by putting other elements into another crystal's structure, and relaxing or resizing it with learned potentials", "space_group": "P4/mmm", "cell": {"a": 4.232, "c": 8.313}, "sites": [["Ca", "1a", 0, 0, 0], ["Pd", "1b", 0, 0, 0.5], ["Ga", "2h", 0.5, 0.5, 0.1456], ["Al", "4i", 0, 0.5, 0.3293]]}}, "notes_on_the_results": {"notes": ["The formation energy is relative to fcc Ca, fcc Pd (ferromagnetic in r²SCAN, unlike the real metal; the moments lower it by about 10 meV per atom), α-Ga and fcc Al.", "The relaxed crystal is itself among the listed phases, one built by analogy with a form of LaPdGa₂Al₄.", "No moments survive from a start with parallel spins."]}, "run_times": {"relaxation_and_ground_state": ["The learned potential PET-MAD, first guess at the structure, which DFT may not use (8 atoms): 12 s on 4 vCPUs (AMD EPYC).", "r²SCAN single point, 4 runs (8 atoms): from 8 s (216 k-points, light settings) to 18 s (576 k-points) on 4 vCPUs (AMD EPYC), summing to 50 s.", "r²SCAN relaxation (8 atoms, 294 k-points, 5 steps): 18 s on 4 vCPUs (AMD EPYC).", "r²SCAN relaxation (8 atoms, 576 k-points, 5 steps): 11 s on 16 vCPUs (AMD EPYC).", "r²SCAN single point with band energies (8 atoms, 294 k-points, bands at 158 k-points): 15 s on 4 vCPUs (AMD EPYC).", "Together these used 9.3 vCPU-minutes."]}}